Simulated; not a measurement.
{"formula": "NaAc2USe6", "space_group": "R3", "property": "relaxed structure and formation energy", "method": {"name": "r²SCAN+rVV10", "program": "dft", "known_error": "On compounds of Pa to Cm in our tests, with or without rVV10, it missed over 50 measured formation enthalpies by 0.07 to 0.08 eV per atom and 147 volumes by 2.2% on average."}, "notes": ["A learned potential took the relaxation's first steps, and DFT finished it. No distortion of lower symmetry was looked for, except any that an order of spins or orbitals brings, so the crystal may be unstable against one.", "The values with spin–orbit coupling rest on a further run, with no atom moved and the spins started along c. All the others leave it out. With Pa to Cm we haven't tested the coupling's effect on the formation energy against measurement, and it can differ much between functionals and between programs.", "The hull is built from a list of measured and predicted phases of these elements, in the same method. Most of those were relaxed by a learned potential and then loosely by DFT, which in a few left the potential's cell as it was.", "In our tests the cohesive energies of Th to Cm missed by up to 1 eV per atom.", "A label such as Ac1 counts that element's sites, in the structure's order.", "The formation energy is relative to bcc Na, fcc Ac, α-U and trigonal Se.", "Our list of phases has no other structure of this formula, so none was compared.", "A partly filled 5f shell has several states in r²SCAN, and a calculation can end in one that is up to 0.1 eV per atom above the lowest, with another gap and another ranking of the magnetic orders.", "The moments on uranium are the spins alone, without the orbital moment, which opposes the spin and is usually as large or larger. The real moments on uranium, and their order, may be quite different, or they may vanish.", "Actinium and uranium have no stable isotopes, so this crystal is radioactive.", "Its gap is called direct or indirect in the zone of the magnetic cell, which is twice as large as the crystal's primitive cell and folds its bands. r²SCAN puts the filled 5f levels of uranium too high and the empty ones too low, so the real gap may be much wider than r²SCAN's.", "With spin–orbit coupling a gap in r²SCAN+rVV10 is usually too narrow, so it needn't be nearer the real one than the gap without.", "r²SCAN+rVV10 can choose the wrong magnetic order, or give one to a crystal that really has none."], "caution": "Some of these results are doubtful; see the notes after them.", "values": {"formation_energy_eV_per_atom": -1.82, "energy_above_hull_meV_per_atom": 111, "cohesive_energy_eV_per_atom": 4.92, "band_gap_eV": 1.42, "gap_is_direct": true, "least_direct_gap_eV": 1.42, "density_g_per_cm3": 6.37, "volume_Å3_per_atom": 31.01, "magnetic_order": "antiferromagnetic", "kind_of_order_is_decided_in_this_method": true, "net_moment_μB_per_formula_unit": 0.0, "formation_energy_with_spin_orbit_eV_per_atom": -1.829, "band_gap_with_spin_orbit_eV": 1.22, "dimensions_of_bonding": 3, "is_polar": true, "nearest_neighbours_Å": {"U–Se": 2.74, "Na–Se": 2.85, "Ac–Se": 3.07}, "neighbours": {"Na": "6 Se (3 at 2.85 and 3 at 2.96 Å) [NaSe₆ octahedron, angles 85 to 102°]", "Ac1": "6 Se (3 at 3.07 and 3 at 3.18 Å)", "Ac2": "6 Se (3 at 3.09 and 3 at 3.20 Å)", "U": "6 Se at 2.74 Å [USe₆ octahedron, angles 86 to 95°]", "Se1": "1 U at 2.74 Å, 1 Na at 2.85 Å and 2 Ac at 3.07 and 3.20 Å", "Se2": "1 U at 2.74 Å, 1 Na at 2.96 Å and 2 Ac at 3.09 and 3.18 Å"}, "lowest_mixture_of_other_formulas": [{"formula": "Ac2USe5", "space_group": "Pnma", "share_of_atoms": 0.4, "formation_energy_eV_per_atom": -2.131, "structure_is_by_analogy": true}, {"formula": "AcSe2", "space_group": "P2_1/c", "share_of_atoms": 0.3, "formation_energy_eV_per_atom": -2.076, "structure_is_by_analogy": true}, {"formula": "Na2USe3", "space_group": "C2/m", "share_of_atoms": 0.3, "formation_energy_eV_per_atom": -1.519, "structure_is_by_analogy": true}], "energy_above_that_mixture_meV_per_atom": 111}, "structure": {"cell": {"a": 7.562, "c": 18.787}, "sites": [["Na", "3a", 0, 0, 0], ["Ac", "3a", 0, 0, 0.2146], ["Ac", "3a", 0, 0, 0.7246], ["U", "3a", 0, 0, 0.5091], ["Se", "9b", 0.0348, 0.7335, 0.5989], ["Se", "9b", 0.0619, 0.3318, 0.0985]], "relaxed_in": "r²SCAN+rVV10", "before_relaxation": {"source": "a calculated one from the Alexandria database", "space_group": "R3", "cell": {"a": 7.603, "c": 19.565}, "sites": [["Na", "3a", 0, 0, 0], ["Ac", "3a", 0, 0, 0.2086], ["Ac", "3a", 0, 0, 0.7182], ["U", "3a", 0, 0, 0.511], ["Se", "9b", 0.0234, 0.7287, 0.599], ["Se", "9b", 0.0564, 0.3357, 0.1018]]}}, "notes_on_the_results": {"notes": ["Through its 6 Se, Na shares a face with 1 Ac, edges with 3 Ac, and corners with 3 Ac and 6 U. Through its 6 Se, Ac1 shares a face with 1 Na, edges with 3 U, and corners with 3 Na and 6 Ac (Ac–Se–Ac 114 to 122°). Through its 6 Se, Ac2 shares a face with 1 U, edges with 3 Na, and corners with 6 Ac (Ac–Se–Ac 114 to 122°) and 3 U. Through its 6 Se, U shares a face with 1 Ac, edges with 3 Ac, and corners with 6 Na and 3 Ac.", "Its band edges weren't searched for again with spin–orbit coupling, so its gap with that may be too wide."]}, "run_times": {"relaxation_and_ground_state": ["The learned potential PET-OMat, first guess at the structure, which DFT may not use (10 atoms): 10 s on 4 vCPUs (AMD EPYC).", "r²SCAN+rVV10 single point, 5 runs: from 19 s (10 atoms, 3×3×3 k-mesh, light settings) to 2.7 min (10 atoms, 3×3×3 k-mesh, spin-polarised) on 4 vCPUs (Intel Xeon), summing to 5.9 min.", "r²SCAN+rVV10 single point, 5 runs (spin-polarised): from 29 s (20 atoms, 16 k-points, light settings) to 2.2 min (20 atoms, 64 k-points) on 16 vCPUs (Intel Xeon), summing to 5.8 min.", "r²SCAN+rVV10 relaxation (10 atoms, 3×3×3 k-mesh, spin-polarised, 8 steps): 3.9 min on 16 vCPUs (Intel Xeon).", "r²SCAN+rVV10 single point with band energies, 3 runs (20 atoms, spin-polarised): from 1.9 min (16 k-points, bands at 9 k-points) to 12 min (64 k-points, bands at 33 k-points) on 16 vCPUs (Intel Xeon), summing to 17 min.", "r²SCAN+rVV10+SOC single point with band energies (20 atoms, 16 k-points, bands at 9 k-points): 9.8 min on 16 vCPUs (Intel Xeon).", "Together these used 10 vCPU-hours."]}}